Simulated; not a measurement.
{"formula": "Fe15GaGe4", "space_group": "P4/mmm", "property": "relaxed structure and formation energy", "method": {"name": "r²SCAN", "program": "dft", "known_error": "On magnetic metals in our tests, it missed measured formation enthalpies by 0.08 eV per atom and volumes by 2% on average. Its competing phases and elements may have used one too. Put on one zero, their energies agreed within 0.13 meV per atom in nine of ten, but about one magnetic run in fifty ended in another state."}, "notes": ["A learned potential took the relaxation's first steps, and DFT finished it. No distortion of lower symmetry was looked for, except any that an order of spins or orbitals brings, so the crystal may be unstable against one.", "The hull is built from a list of measured and predicted phases of these elements, in the same method. Most of those were relaxed by a learned potential and then loosely by DFT, which in a few left the potential's cell as it was.", "In our tests the cohesive energies of 22 transition metals missed by 0.4 eV per atom on average, and a compound carries its elements' errors in proportion.", "The states at the Fermi level are averaged over about 0.1 eV.", "A label such as Fe1 counts that element's sites, in the structure's order.", "The formation energy is relative to ferromagnetic bcc Fe, α-Ga and diamond Ge.", "Our list of phases has no other structure of this formula, so none was compared.", "r²SCAN puts the magnetic metals Cr, Fe and Co too low in energy beside many of their compounds, so one that has been made can seem unstable, most of all where that element is among its competing phases. In our tests, the formation energies of CoSb, Co₂P, Zr₂Co, HfCo₂, FeGe, FeSi and Cr₃Si lay about 0.1 to 0.2 eV per atom above measured ones, but those of Pt's alloys with Cr or Fe (CrPt₃, FePt, FePt₃ and Fe₃Pt) lay about as far below.", "r²SCAN can give a metal moments that are too large, or that the real one lacks, and can choose the wrong order."], "values": {"formation_energy_eV_per_atom": -0.086, "energy_above_hull_meV_per_atom": 0, "cohesive_energy_eV_per_atom": 4.5, "band_gap_eV": 0.0, "states_at_fermi_level_per_eV_per_atom": 0.38, "unenhanced_sommerfeld_coefficient_mJ_per_K2_per_mol_of_atoms": 0.89, "density_g_per_cm3": 8.13, "volume_Å3_per_atom": 12.23, "magnetic_order": "ferromagnetic", "kind_of_order_is_decided_in_this_method": true, "net_moment_μB_per_formula_unit": 38.26, "dimensions_of_bonding": 3, "is_polar": false, "nearest_neighbours_Å": {"Fe–Fe": 2.58, "Fe–Ga": 2.58, "Fe–Ge": 2.58}, "neighbours": {"Fe1": "8 Fe at 2.58 Å and 4 Ga at 2.59 Å [cuboctahedron]", "Fe2, Fe3, Fe4 and Fe6": "8 Fe at 2.58 to 2.60 Å and 4 Ge at 2.59 Å [cuboctahedron]", "Fe5": "8 Fe (2 at 2.58 and 6 at 2.59 Å), 2 Ga at 2.58 Å and 2 Ge at 2.58 Å [cuboctahedron]", "Ga": "12 Fe (8 at 2.58 and 4 at 2.59 Å) [cuboctahedron]", "Ge1 and Ge2": "12 Fe at 2.58 to 2.59 Å [cuboctahedron]"}, "shortest_distances_of_other_pairs_Å": {"Ga–Ge": 3.64, "Ga–Ga": 3.66, "Ge–Ge": 3.66}, "lowest_mixture_of_other_formulas": [{"formula": "Fe3Ge", "space_group": "Pm-3m", "share_of_atoms": 0.6, "formation_energy_eV_per_atom": -0.075, "structure_is_from": "the Materials Project"}, {"formula": "Fe6GaGe", "space_group": "P4/mmm", "share_of_atoms": 0.4, "formation_energy_eV_per_atom": -0.102, "structure_is_by_analogy": true}], "energy_above_that_mixture_meV_per_atom": 0}, "structure": {"cell": {"a": 3.659, "c": 18.276}, "sites": [["Fe", "1a", 0, 0, 0], ["Fe", "2e", 0, 0.5, 0.5], ["Fe", "2g", 0, 0, 0.1996], ["Fe", "2g", 0, 0, 0.3992], ["Fe", "4i", 0, 0.5, 0.0996], ["Fe", "4i", 0, 0.5, 0.2992], ["Ga", "1c", 0.5, 0.5, 0], ["Ge", "2h", 0.5, 0.5, 0.1992], ["Ge", "2h", 0.5, 0.5, 0.3996]], "relaxed_in": "r²SCAN", "before_relaxation": {"source": "a calculated one from the Alexandria database", "space_group": "P4/mmm", "cell": {"a": 3.642, "c": 18.182}, "sites": [["Fe", "1a", 0, 0, 0], ["Fe", "2e", 0, 0.5, 0.5], ["Fe", "2g", 0, 0, 0.2011], ["Fe", "2g", 0, 0, 0.4003], ["Fe", "4i", 0, 0.5, 0.1005], ["Fe", "4i", 0, 0.5, 0.3004], ["Ga", "1c", 0.5, 0.5, 0], ["Ge", "2h", 0.5, 0.5, 0.1998], ["Ge", "2h", 0.5, 0.5, 0.4002]]}}, "notes_on_the_results": {"notes": ["The relaxed crystal is itself among the listed phases, one from Alexandria."]}, "run_times": {"relaxation_and_ground_state": ["The learned potential PET-OMat, first guess at the structure, which DFT may not use (20 atoms): 8 s on 4 vCPUs (Intel Xeon).", "r²SCAN single point, 24 runs (spin-polarised): from 7 s (20 atoms, 50 k-points) to 6.0 min (40 atoms, 288 k-points) on 16 vCPUs, summing to 26 min.", "r²SCAN single point, 24 runs (light settings): from 15 s (20 atoms, 256 k-points) to 6.8 min (40 atoms, 128 k-points, spin-polarised) on 4 vCPUs, summing to 39 min.", "r²SCAN single point, 2 runs (40 atoms, 128 k-points, spin-polarised, light settings): 4 s each on one H100 GPU.", "r²SCAN relaxation, 4 runs (spin-polarised): from 20 s (20 atoms, 162 k-points, 7 steps) to 1.7 min (40 atoms, 81 k-points, 6 steps) on 16 vCPUs, summing to 4.2 min.", "r²SCAN single point with band energies (20 atoms, 900 k-points, bands at 124 k-points, spin-polarised): 6 s on one H100 GPU.", "Together these used 11 vCPU-hours and 14 s of an H100."]}}